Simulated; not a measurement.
{"formula": "V2AlC", "space_group": "P6_3/mmc", "property": "the elastic constants, and the bulk, shear and Young's moduli, in a hybrid", "method": {"name": "small strains in a hybrid, starting from the crystal as relaxed in PBE0", "program": "dft", "run_in": "PBE0", "as_run": ["The DFT code strained the relaxed crystal in PBE0. Its stresses are corrected for a coarse k-mesh by runs of r²SCAN. r²SCAN has next to no gap there, so that correction is rough. With unscreened exchange a metal's shear constants may be further off."], "in_general": "The crystal is strained slightly along each independent direction, in the hybrid that relaxed it and its own magnetic order. Each cell's atoms are relaxed on a coarse k-mesh, and r²SCAN's change of stress on a fine one corrects for that, except in a magnetic or correlated insulator, or where a strain nearly closes r²SCAN's gap. The moduli are Hill's means at 0 K. The DFT code relaxes the crystal and each strained cell's atoms, and gives the stresses. Our own scripts combine them and fit the constants.", "caveats": ["Those differ slightly, which adds to the error of any difference between the runs, and can by itself fail a check."]}, "caution": "Some of these results are doubtful; see the notes after them.", "structure": {"cell": {"a": 2.869, "c": 13.012}, "sites": [["V", "4f", "1/3", "2/3", 0.5848], ["Al", "2c", "1/3", "2/3", 0.25], ["C", "2a", 0, 0, 0]], "relaxed_in": "PBE0", "starting_structure": "a calculated one from the Materials Project"}, "values": {"bulk_modulus_in_GPa": 200, "shear_modulus_in_GPa": 148, "Young's_modulus_in_GPa": 356}, "notes_on_the_results": {"notes": ["The DFT code strained the relaxed crystal in PBE0. Its stresses are corrected for a coarse k-mesh by runs of r²SCAN. r²SCAN has next to no gap there, so that correction is rough. With unscreened exchange a metal's shear constants may be further off.", "Elastic constants in GPa (atoms relaxed under strains of about 2%, x along a and y in the plane of a and b): C₁₁ = 388, C₁₂ = 83.9, C₁₃ = 126, C₃₃ = 352, C₄₄ = 165.", "A polycrystal, by Hill's mean: bulk modulus 200 GPa, shear modulus 148 GPa, Young's modulus 356 GPa, Poisson's ratio 0.20.", "With 300 k-points on the coarse mesh in place of 162, the bulk and shear moduli are 200 and 147 GPa, and single strains' stiffnesses move by up to 4%.", "Held at the hybrid's lattice and not its own, and with its atoms relaxed, r²SCAN gives a bulk modulus of 203 GPa and a shear modulus of 145 GPa."], "on_the_method": {"caveats": ["With 300 k-points on the coarse mesh in place of 162, the bulk and shear moduli are 200 and 147 GPa, and single strains' stiffnesses move by up to 4%."]}}, "run_times": {"this_calculation": ["r²SCAN relaxation in a fixed cell for the elastic constants, 5 runs (8 atoms, 3,456 k-points): from 11 s (3 steps) to 95 s (4 steps) on 16 vCPUs, summing to 4.3 min.", "PBE0 relaxation in a fixed cell for the elastic constants, 4 runs (8 atoms, 162 k-points): from 63 s (4 steps) to 2.8 min (3 steps) on 16 vCPUs, summing to 6.8 min.", "r²SCAN single point for the elastic constants, 8 runs (8 atoms): from 5 s (162 k-points) to 11 s (300 k-points) on 4 vCPUs (Intel Xeon), summing to 58 s.", "r²SCAN single point for the elastic constants, 2 runs (8 atoms, 3,456 k-points): 20 to 23 s each on 4 vCPUs (Intel Xeon).", "r²SCAN single point for the elastic constants, 2 runs (8 atoms, 3,456 k-points): 14 to 60 s each on 16 vCPUs.", "PBE0 single point for the elastic constants, 4 runs (8 atoms, 300 k-points): 63 to 97 s each on 16 vCPUs, summing to 5.5 min.", "Together these used 4.9 vCPU-hours."]}}